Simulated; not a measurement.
{"formula": "Co2AlSi2", "space_group": "P-3m1", "property": "dilute substitutional solute", "of": {"solute": "As"}, "method": {"name": "r²SCAN supercell, relaxed in a fixed cell and corrected for its strain", "program": "dft", "known_error": "In pure non-magnetic metals, plain r²SCAN missed 22 measured heats of solution by 0.13 eV on average and up to 0.5, 32 changes of volume by 0.6 Å³ and up to 3.8, with transition metals' the worst, and 18 bindings with a vacancy by 0.07 eV and up to 0.2, and all three heats at saturation were 0.3 to 0.7 eV too high; no compound was checked."}, "notes": ["One atom of As took the place of one of Si or Al or Co in a supercell of 70 atoms that repeats every 10.0 Å, and the atoms were relaxed in the fixed cell. Each of three unlike sites was calculated.", "The remaining notes are on the crystal's structure and ground state.", "A real form can lie above another if it is made at high pressure or temperature. DFT can also misrank two forms, as r²SCAN puts rutile above anatase, and hcp Co above bcc.", "r²SCAN puts the magnetic metals Cr, Fe and Co too low in energy beside many of their compounds, so one that has been made can seem unstable, most of all where that element is among its competing phases."], "structure": {"cell": {"a": 3.894, "c": 4.583}, "sites": [["Co", "2d", "1/3", "2/3", 0.1618], ["Al", "1a", 0, 0, 0], ["Si", "2d", "1/3", "2/3", 0.6519]], "relaxed_in": "r²SCAN", "starting_structure": "a calculated one from the Materials Project"}, "values": {"replaces": "Si", "heat_of_solution_from_its_element_eV": 0.83, "chemical_potential_of_the_replaced_atom_for_that_heat_from_its_element_eV": -0.2, "heat_of_solution_at_saturation_eV": 1.79, "change_of_volume_Å3_per_solute_atom": 2.9}, "ground_state": {"method": "r²SCAN", "program": "dft", "energy_above_hull_meV_per_atom": 31, "magnetic_order": "none"}, "notes_on_the_results": {"notes": ["Its heat of solution on Si is 0.83 eV, counted from black As (space group Cmce, not its usual form). That is for the growth of the host that favours the solute most, with a chemical potential, counted from the element at 0 K, of −0.20 eV for Si, in equilibrium with solid CoSi₂ from the Materials Project, solid Co₆Al₅Si from Alexandria and solid Co₂Al₃Si (structure by analogy). The heat would be 1.03 eV on Al and 2.55 eV on Co, in the growth that favours each. At saturation the heat on Si is 1.79 eV, with chemical potentials, counted from the elements at 0 K, of −0.96 eV for As and −0.20 eV for Si, in equilibrium with solid CoSi₂ from the Materials Project, solid Co₆Al₅Si from Alexandria, solid Co₂Al₃Si (structure by analogy) and solid AlAs from the Materials Project. That heat depends on how stable solid Co₆Al₅Si and solid Co₂Al₃Si really are, for which only a predicted structure was used. The higher the heat at saturation, the less dissolves.", "With the As on Si, relaxing moves the nearest atoms: 5 Co by under 0.01 Å on average; 3 Si by 0.09 Å outwards. The As stays on the site, and as nearest neighbours has 5 Co at 2.25 to 2.40 Å and 3 Si at 2.74 Å. By the cell's stress and the host's bulk modulus, each atom of As would swell the crystal by 2.9 Å³, or 24% of a mean atom's volume. This state has no moments, and no run started with one on the solute.", "On Al the As would change the volume by +1.1 Å³, and has 6 Co at 2.31 Å and 6 Si at 2.85 Å. On Co it would change the volume by +11.5 Å³, and has 5 Si at 2.40 to 2.79 Å, 3 Co at 2.54 Å and 3 Al at 2.53 Å.", "No site between the atoms was calculated. Each cell was relaxed again after the As had been pushed 0.3 Å off its place, so that no symmetry could hold it. That gained no more than 0.02 eV. A lower form may still have been missed. Zero-point motion and the entropy of vibrations are left out.", "The remaining notes are on the crystal's structure and ground state.", "The crystal lies 31 meV per atom above another structure of this formula, one from our own calculations in space group P3m1."]}, "run_times": {"this_property": ["Choice of a supercell: 3 s on 16 vCPUs (AMD EPYC).", "r²SCAN single point (5 atoms, 2,520 k-points): 24 s on 4 vCPUs (AMD EPYC).", "r²SCAN single point, 2 runs (5 atoms, 2,520 k-points): 43 s each on 4 vCPUs (AMD EPYC).", "r²SCAN single point, 6 runs (70 atoms): from 1.7 min (3×3×3 k-mesh, spin-polarised) to 5.3 min (180 k-points) on 16 vCPUs (AMD EPYC), summing to 18 min.", "r²SCAN relaxation in a fixed cell, 9 runs (70 atoms, 3×3×3 k-mesh): from 43 s (4 steps) to 97 s (7 steps) on 16 vCPUs (AMD EPYC), summing to 11 min.", "Together these used 8.0 vCPU-hours.", "Its runs, timed or not, include those on the perfect crystal, but not any shared ones behind its elements' energies and its competing phases."]}}